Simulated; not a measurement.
{"title": "Br* + H* → HBr(g), at the two atoms of one dimer (Ge–Br and Ge–H) on otherwise H-covered Si(001)-2×1", "sort": "recombinative desorption", "process": "epitaxy on Si from the vapour, or its doping, pretreatment or contamination", "equation": "Br* + H* → HBr(g)", "surface": "H-covered Si(001)-2×1: rows of dimers, eight to a cell. Each dangling bond bears H, except at the reacting site. The site is the two atoms of one dimer (Ge and Ge), of which the first bears Br and the second H. In the equation, * marks a group on the surface.", "series": [{"series": "recombinative desorption, as the reaction changes (crystal: Si; face: (001)-2×1; cover of the other sites: H; site: the two atoms of one dimer; site's atoms: Ge and Ge)", "what_changes": "the reaction", "here": "Br* + H* → HBr(g), at the two atoms of one dimer (Ge–Br and Ge–H)"}, {"series": "recombinative desorption, as the site's atoms change (reaction: Br* + H* → HBr(g); crystal: Si; face: (001)-2×1; cover of the other sites: H; site: the two atoms of one dimer)", "what_changes": "the site's atoms", "here": "at the two atoms of one dimer (Ge–Br and Ge–H)"}, {"series": "recombinative desorption, as the cover of the other sites changes (reaction: Br* + H* → HBr(g); crystal: Si; face: (001)-2×1; at the two atoms of one dimer (Ge–Br and Ge–H))", "what_changes": "the cover of the other sites", "here": "H"}, {"series": "recombinative desorption, as the face changes (reaction: Br* + H* → HBr(g); crystal: Si; cover of the other sites: H; site's atoms: Ge and Ge)", "what_changes": "the face", "here": "(001)-2×1, at the two atoms of one dimer (Ge–Br and Ge–H)"}, {"series": "recombinative desorption, as the site changes (reaction: Br* + H* → HBr(g); crystal: Si; face: (001)-2×1; cover of the other sites: H; site's atoms: Ge and Ge)", "what_changes": "the site", "here": "at the two atoms of one dimer (Ge–Br and Ge–H)"}], "method": {"slab": "The slab has 7 atomic layers, and was built at the bulk's r²SCAN+rVV10 lattice constants. Its lowest two layers are held, as is the underside's ending of H. The top's reconstruction and cover were chosen, and weren't tested against others. For this record DFT relaxed all but the 64 held atoms of the slab's 160 (Ge₂Si₁₁₀H₄₇Br), in a periodic cell of 15.37 by 15.37 Å at 90° (2.36 nm²) that is 25 Å high.", "dft": "Plane-wave PAW DFT in our DFT code, with a cutoff of 510 eV (around which the plane waves fade out), the single k-point (0.25, 0.25), Gaussian smearing of 0.02 eV and a dipole correction. Each gas is one molecule in a box, at the same cutoff. Structures were converged on r²SCAN+rVV10's own forces, to 0.03 eV/Å unless a doubt says otherwise, by our optimiser, in which a learned potential only chooses the next point. Each energy is then a single point with a search for lower electronic states, magnetic ones included. The values in HSE06-D3(BJ), rev-vdW-DF2, RPBE and ωB97M-V are such single points on r²SCAN+rVV10's structures, and not those methods' own minima or saddles. RPBE has no dispersion term, so can put a state that dispersion binds, as it does a large adsorbed molecule, far too high.", "search": "Paths were searched with the potential PET-MAD (PET-MAD-S 1.6, learned from r²SCAN without spin), with D3(BJ) added. From 3 choices of reacting atoms it relaxed 189 poses with the bonds half made, tried to climb from 3 of them to saddles, and drove the bonds from 20 other starts, and found 22 paths, repeats included. 2 of the lowest paths were then tried in DFT. The record gives one that runs downhill from the gas if there is one, and otherwise the lowest, preferring those without side reactions. Each saddle has a negative curvature in DFT, and was followed down on both sides. A lower path, or another reaction altogether, may exist.", "clusters": "A value “on a cluster” is the slab's in ωB97M-V, plus the named method's less ωB97M-V's on H13BrGe2Si7, which is cut from each structure around the reacting atoms, with H on its 12 cut bonds. A gas is its own cluster. Those runs are our DFT code's, all-electron and scalar-relativistic, with the functionals in x2c-TZVPPall with added diffuse functions, and with no counterpoise correction. CCSD(T) is on restricted Hartree–Fock orbitals, with a frozen core and frozen natural orbitals, in x2c-TZVPPall, and MP2 adds the step to x2c-QZVPPall with diffuse functions, without extrapolating. Whatever the cluster leaves out, such as most of a molecule's binding by dispersion, stays the hybrid's. As a test of the cut, the change from r²SCAN+rVV10 to ωB97M-V in the barrier differs by 0.02 eV between cluster and slab, or 1% of that value.", "zero_point_terms": "They are harmonic, from the vibrations of 8 atoms at and around the reacting bonds, with all the others held. Each is for r²SCAN+rVV10's own states, and needn't suit a method whose value is between others."}, "known_errors": ["This sort of step missed our check against measurements. Against 6 measured barriers to the desorption of H₂ from Si, Ge and diamond, and of HCl and HBr from Ge, with zero-point terms added and the lowest of our mechanisms for each, r²SCAN+rVV10 was off by 0.33 eV on average (15% of their mean size), and too high in 4. On the same structures the error was 0.34 eV (15%) in HSE06-D3(BJ), 0.43 eV (19%) in rev-vdW-DF2, 0.49 eV (21%) in RPBE. Of 8 differences over 0.3 eV between those cases, r²SCAN+rVV10 had the right sign in 8, and was off by 0.63 eV (39%) on average. Most of the references rest on desorption peaks with an assumed prefactor, and are uncertain by about 15%. The largest misses, on diamond, are each for one mechanism. ", "In 94 random steps of this kind, a second search with two to four times the tries found a path more than 0.1 eV lower, or one with no barrier, in 6, where barriers averaged 1.0 eV. Six slower ones hadn't ended, and neither search can find a mechanism that wasn't among its routes.", "On our structures, mostly of non-metals, VASP's single points repeated 133 of r²SCAN+rVV10's barriers to 0.008 eV on average (1% of their mean size), and 159 reaction energies to 0.012 eV (1%). A finer k-mesh moved such values by under 0.01 eV on average (under 1%), and by 0.17 eV at most.", "Energies are electronic ones, extrapolated to no smearing, with no zero-point, thermal or entropy terms and no spin–orbit coupling. They hold for this slab and coverage, and the slab's size wasn't varied for this case."], "doubts": ["Some of these results are doubtful; see the notes after them."], "reacting_bonds": {"site_and_mechanism": "the two groups join and leave", "bonds_to_form": ["Br160–H159"], "bonds_to_break": ["Ge12–H159"], "pairs_that_the_search_drew_together": ["Ge12–Br160"], "bonds_free_to_break_or_stay": ["Ge11–Br160"]}, "outcome": "One saddle was found on the path. The path's largest rise is from the surface before the step to the products apart.", "values": [{"quantity": "barrier", "definition": "The energy of the saddle less that of the surface before the step.", "eV": {"r²SCAN+rVV10": 2.05, "CCSD(T) on a cluster": 2.07, "HSE06-D3(BJ)": 2.01, "rev-vdW-DF2": 1.74, "RPBE": 1.72, "ωB97M-V": 2.07}, "agreement": "The slab's 4 methods with dispersion span 0.33 eV, or 16% of r²SCAN+rVV10's value.", "zero_point_term_to_add_eV": {"r²SCAN+rVV10": -0.05}}, {"quantity": "reverse barrier", "definition": "The energy of the saddle less that of the path's end.", "eV": {"r²SCAN+rVV10": 0.05, "CCSD(T) on a cluster": 0.03, "HSE06-D3(BJ)": 0.05, "rev-vdW-DF2": 0.06, "RPBE": 0.01, "ωB97M-V": 0.03}, "agreement": "The slab's 4 methods with dispersion span 0.03 eV.", "zero_point_term_to_add_eV": {"r²SCAN+rVV10": -0.01}}, {"quantity": "largest rise", "definition": "Each method's own largest rise from one state to a later one, between the reactants and the products, among the states that it calculated. In r²SCAN+rVV10 it's from the surface before the step to the products apart.", "eV": {"r²SCAN+rVV10": 2.4, "CCSD(T) on a cluster": 2.4, "HSE06-D3(BJ)": 2.42, "rev-vdW-DF2": 2.07, "RPBE": 1.72, "ωB97M-V": 2.48}, "agreement": "The slab's 4 methods with dispersion span 0.41 eV, or 17% of r²SCAN+rVV10's value.", "zero_point_term_to_add_eV": {"r²SCAN+rVV10": -0.07}}, {"quantity": "reaction energy", "definition": "The energy of the products apart less that of the surface before the step. It's negative where the step releases energy. The surface after is the lowest of 3 relaxed forms.", "eV": {"r²SCAN+rVV10": 2.4, "CCSD(T) on a cluster": 2.4, "HSE06-D3(BJ)": 2.42, "rev-vdW-DF2": 2.07, "RPBE": 1.72, "ωB97M-V": 2.48}, "agreement": "The slab's 4 methods with dispersion agree on the sign, and span 0.41 eV, or 17% of r²SCAN+rVV10's value. RPBE, without dispersion, has the same sign as r²SCAN+rVV10.", "zero_point_term_to_add_eV": {"r²SCAN+rVV10": -0.07}}, {"quantity": "reaction energy before anything leaves", "definition": "The energy of the path's end less that of the surface before the step.", "eV": {"r²SCAN+rVV10": 2.01, "CCSD(T) on a cluster": 2.04, "HSE06-D3(BJ)": 1.96, "rev-vdW-DF2": 1.68, "RPBE": 1.7, "ωB97M-V": 2.04}, "agreement": "The slab's 4 methods with dispersion agree on the sign, and span 0.36 eV, or 18% of r²SCAN+rVV10's value. RPBE, without dispersion, has the same sign as r²SCAN+rVV10.", "zero_point_term_to_add_eV": {"r²SCAN+rVV10": -0.04}}, {"quantity": "desorption energy of what leaves", "definition": "The energy of the products apart less that of the path's end. It includes the surface's relaxation afterwards, and no barrier to it was searched for.", "eV": {"r²SCAN+rVV10": 0.39, "CCSD(T) on a cluster": 0.36, "HSE06-D3(BJ)": 0.46, "rev-vdW-DF2": 0.39, "RPBE": 0.01, "ωB97M-V": 0.44}, "agreement": "The slab's 4 methods with dispersion agree on the sign, and span 0.07 eV, or 18% of r²SCAN+rVV10's value.", "zero_point_term_to_add_eV": {"r²SCAN+rVV10": -0.03}}], "rate_constants": {"about": "log₁₀ of rates in s⁻¹ over one saddle at one site, by harmonic transition-state theory. Each takes its method's energies, and r²SCAN+rVV10's quantum vibrations of the atoms that the zero-point terms cover, with those under 50 cm⁻¹ raised to that. The spread is that of the methods with dispersion. It isn't the whole error, since tunnelling, other paths, anharmonic motion and the other atoms' entropy are left out. None is given where a barrier is too low for the theory, or from a molecule that the method binds by under 3kT. They haven't been checked against measurements, and aren't rates of growth or etching.", "tables": [{"of": "From the surface before the step over the saddle. The products lie above this saddle, so the whole step can be far slower.", "rates": [{"celsius": 400, "log10_per_second": {"r²SCAN+rVV10": -1.1, "CCSD(T) on a cluster": -1.2, "HSE06-D3(BJ)": -0.8, "rev-vdW-DF2": 1.2, "RPBE": 1.4, "ωB97M-V": -1.3}, "spread_in_decades": 2.5}, {"celsius": 600, "log10_per_second": {"r²SCAN+rVV10": 2.4, "CCSD(T) on a cluster": 2.4, "HSE06-D3(BJ)": 2.7, "rev-vdW-DF2": 4.3, "RPBE": 4.4, "ωB97M-V": 2.3}, "spread_in_decades": 2.0}, {"celsius": 800, "log10_per_second": {"r²SCAN+rVV10": 4.7, "CCSD(T) on a cluster": 4.6, "HSE06-D3(BJ)": 4.9, "rev-vdW-DF2": 6.1, "RPBE": 6.3, "ωB97M-V": 4.6}, "spread_in_decades": 1.5}, {"celsius": 1000, "log10_per_second": {"r²SCAN+rVV10": 6.2, "CCSD(T) on a cluster": 6.1, "HSE06-D3(BJ)": 6.3, "rev-vdW-DF2": 7.4, "RPBE": 7.5, "ωB97M-V": 6.1}, "spread_in_decades": 1.3}]}]}, "notes": ["Where two minima follow each other on the path, the saddle between them wasn't located. They can differ in conformation or in bonding."], "states": {"about": "All of these are r²SCAN+rVV10's, unless a key names another method. An atom's number is its place in the cell, and a bonded neighbour is any atom within about 1.3 times the sum of the covalent radii, which at a saddle can be a mere contact. Energies count from the surface before the step, with any arriving gas far away. An imaginary wavenumber is from DFT's curvature along a direction that the optimiser's model gave, so its size is a lower limit. Stiff vibrations are the harmonic ones above 1300 cm⁻¹, of the atoms around the reacting bonds alone. Bader's charges are left out where their basins were doubtful, and on a slab with covalent bonds between like atoms, where their signs can mislead. Löwdin's are on another scale, and are too positive by the electrons that their orbitals miss, as their mean shows. A slab's gap and edges are those of the whole thin slab at its k-points, surface states and underside included, so they aren't the material's own. Those points omit Γ, so they can overstate even the slab's gap, and serve only to compare states. Where a molecule has no bound empty level, its LUMO is a state of its box. The dipole is the whole cell's, and is positive where its positive end is on top.", "in_order": [{"state": "the surface before the step", "is": "a minimum", "energy_eV": 0.0, "lengths_Å": {"Br160–H159": 3.98, "Ge12–H159": 1.53, "Ge12–Br160": 4.01, "Ge11–Br160": 2.35}, "stiff_vibrations_per_cm": [2077], "bonded_neighbours_Å": {"Ge11": "Br160 2.35, Si23 2.39, Si27 2.39, Ge12 2.50", "Ge12": "H159 1.53, Si24 2.39, Si28 2.39, Ge11 2.50", "H159": "Ge12 1.53", "Br160": "Ge11 2.35"}, "loewdin_charges_e": {"Ge11": 0.2, "Ge12": 0.05, "H159": 0.0, "Br160": -0.23, "mean of all atoms": 0.04}, "gap_eV": {"r²SCAN+rVV10": 1.98, "HSE06-D3(BJ)": 2.44}, "band_edges_from_the_vacuum_eV": {"r²SCAN+rVV10": {"highest_filled": -5.53, "lowest_empty": -3.55}, "HSE06-D3(BJ)": {"highest_filled": -5.78, "lowest_empty": -3.34}}, "dipole_e_Å": -0.01}, {"state": "the path's start", "is": "a minimum", "energy_eV": 0.0, "lengths_Å": {"Br160–H159": 3.92, "Ge12–H159": 1.53, "Ge12–Br160": 3.98, "Ge11–Br160": 2.35}}, {"state": "the saddle", "is": "a saddle", "energy_eV": 2.05, "lengths_Å": {"Br160–H159": 1.42, "Ge12–H159": 4.0, "Ge12–Br160": 4.31, "Ge11–Br160": 2.95}, "angles_deg": {"Ge12–H159–Br160": 93, "Ge11–Br160–H159": 89}, "imaginary_wavenumber_per_cm": 96, "stiff_vibrations_per_cm": [2584], "bonded_neighbours_Å": {"Ge11": "Si27 2.39, Si23 2.39, Ge12 2.51, Br160 2.95", "Ge12": "Si24 2.47, Si28 2.47, Ge11 2.51", "H159": "Br160 1.42", "Br160": "H159 1.42, Ge11 2.95"}, "loewdin_charges_e": {"Ge11": 0.16, "Ge12": -0.19, "H159": 0.23, "Br160": 0.03, "mean of all atoms": 0.04}, "gap_eV": {"r²SCAN+rVV10": 1.54, "HSE06-D3(BJ)": 1.95}, "dipole_e_Å": 0.41}, {"state": "intermediate 1", "is": "a minimum", "energy_eV": 2.03, "lengths_Å": {"Br160–H159": 1.43, "Ge12–H159": 4.4, "Ge12–Br160": 4.36, "Ge11–Br160": 2.95}}, {"state": "the path's end", "is": "a minimum", "energy_eV": 2.01, "lengths_Å": {"Br160–H159": 1.44, "Ge12–H159": 5.45, "Ge12–Br160": 4.4, "Ge11–Br160": 2.93}, "stiff_vibrations_per_cm": [2440], "bonded_neighbours_Å": {"Ge11": "Si23 2.39, Si27 2.39, Ge12 2.52, Br160 2.93", "Ge12": "Si24 2.47, Si28 2.47, Ge11 2.52", "H159": "Br160 1.44", "Br160": "H159 1.44, Ge11 2.93"}, "loewdin_charges_e": {"Ge11": 0.16, "Ge12": -0.18, "H159": 0.21, "Br160": 0.03, "mean of all atoms": 0.04}, "gap_eV": {"r²SCAN+rVV10": 1.55, "HSE06-D3(BJ)": 1.96}, "dipole_e_Å": 0.3}, {"state": "the surface after the step", "is": "a minimum", "bonded_neighbours_Å": {"Ge11": "Si27 2.38, Si23 2.38, Ge12 2.47", "Ge12": "Si24 2.47, Si28 2.47, Ge11 2.47"}, "loewdin_charges_e": {"Ge11": 0.19, "Ge12": -0.16, "mean of all atoms": 0.04}, "gap_eV": {"r²SCAN+rVV10": 1.22, "HSE06-D3(BJ)": 1.64}, "band_edges_from_the_vacuum_eV": {"r²SCAN+rVV10": {"highest_filled": -5.27, "lowest_empty": -4.05}, "HSE06-D3(BJ)": {"highest_filled": -5.47, "lowest_empty": -3.82}}, "dipole_e_Å": 0.16}, {"state": "the leaving gas", "is": "a molecule of HBr", "lengths_Å": {"Br160–H159": 1.42}, "stiff_vibrations_per_cm": [2636], "bonded_neighbours_Å": {"H159": "Br160 1.42", "Br160": "H159 1.42"}, "loewdin_charges_e": {"H159": 0.22, "Br160": -0.14, "mean of all atoms": 0.04}, "homo_lumo_gap_eV": {"r²SCAN+rVV10": 6.8, "HSE06-D3(BJ)": 7.32}}]}, "structures": {"about": "Positions in Å of the reacting groups and the atoms that hold them, with the vacuum along +z. The slab is periodic in its plane, so two bonded atoms may be printed a cell apart. The minima and saddles are r²SCAN+rVV10's.", "the path's start": "Ge11 8.39 7.69 14.96; Ge12 10.88 7.69 15.03; Si23 7.78 5.72 13.75; Si24 11.44 5.74 13.77; Si27 7.78 9.66 13.75; Si28 11.44 9.64 13.77; H159 11.37 7.69 16.48; Br160 7.50 7.69 17.13", "the saddle": "Ge11 8.69 7.69 14.72; Ge12 11.11 7.69 15.41; Si23 7.78 5.71 13.74; Si24 11.42 5.83 13.82; Si27 7.79 9.66 13.73; Si28 11.43 9.54 13.81; H159 8.02 8.92 17.65; Br160 7.22 7.81 17.27", "the path's end": "Ge11 8.66 7.69 14.73; Ge12 11.08 7.69 15.43; Si23 7.78 5.70 13.73; Si24 11.42 5.84 13.83; Si27 7.78 9.67 13.73; Si28 11.42 9.54 13.83; H159 5.75 7.69 16.52; Br160 7.03 7.68 17.16"}, "notes_on_the_results": {"doubts": ["At the saddle none of the step's own bonds is clearly forming or breaking: each is either well beyond a bond's length or little changed by the unstable mode, in which H159 moves most. So it's either a very loose saddle or that of another motion on the way, such as a group's turning. Values that rest on it are this path's, and a better path may lie lower."]}, "run_times": ["relaxations with the learned potential PET-MAD and D3(BJ) (160 atoms): 53 s on 8 vCPUs (AMD EPYC).", "search for the step's paths with the learned potential PET-MAD and D3(BJ) (160 atoms): 3,247 s on 16 vCPUs (AMD EPYC).", "r²SCAN+rVV10 relaxation in our DFT code, with the learned potential PET-MAD choosing the steps, 4 runs (158 to 160 atoms): 55 to 89 s each on 16 vCPUs (AMD EPYC).", "r²SCAN+rVV10 single point in our DFT code, with a search for lower electronic states, 9 runs (158 to 160 atoms): 77 to 404 s each on 16 vCPUs (AMD EPYC).", "r²SCAN+rVV10 search for saddles and their ends in our DFT code, with the learned potential PET-MAD choosing the steps (160 atoms): 10,189 s on 16 vCPUs (AMD EPYC).", "r²SCAN+rVV10 relaxation of a molecule in our DFT code, with the learned potential PET-MAD choosing the steps (2 atoms): 12 s on 8 vCPUs (AMD EPYC).", "r²SCAN+rVV10 single point of a molecule in our DFT code, with a search for lower electronic states (2 atoms): 33 s on 8 vCPUs (Intel Xeon).", "rev-vdW-DF2 single point of a molecule in our DFT code, with a search for lower electronic states (2 atoms): 18 s on 8 vCPUs (Intel Xeon).", "RPBE single point of a molecule in our DFT code, with a search for lower electronic states (2 atoms): 9 s on 8 vCPUs (Intel Xeon).", "HSE06-D3(BJ) single point of a molecule in our DFT code, with a search for lower electronic states (2 atoms): 18 s on 8 vCPUs (Intel Xeon).", "ωB97M-V single point of a molecule in our DFT code, with a search for lower electronic states (2 atoms): 59 s on 8 vCPUs (Intel Xeon).", "rev-vdW-DF2 single point in our DFT code, with a search for lower electronic states (160 atoms): 138 s on 16 vCPUs (Intel Xeon).", "RPBE single point in our DFT code, with a search for lower electronic states (160 atoms): 74 s on 16 vCPUs (AMD EPYC).", "HSE06-D3(BJ) single point in our DFT code, with a search for lower electronic states (160 atoms): 25 s on one H200.", "ωB97M-V single point in our DFT code, with a search for lower electronic states (160 atoms): 71 s on one H200.", "rev-vdW-DF2 single points on 3 structures in our DFT code, with a search for lower electronic states (160 atoms): 269 s on 16 vCPUs (AMD EPYC).", "RPBE single points on 3 structures in our DFT code, with a search for lower electronic states (160 atoms): 281 s on 16 vCPUs (Intel Xeon).", "HSE06-D3(BJ) single points on 3 structures in our DFT code, with a search for lower electronic states (160 atoms): 69 s on one H200.", "ωB97M-V single points on 3 structures in our DFT code, with a search for lower electronic states (160 atoms): 205 s on one H200.", "r²SCAN+rVV10 force constants by finite differences in our DFT code, 4 runs (158 to 160 atoms): 508 to 812 s each on 16 vCPUs (AMD EPYC).", "r²SCAN+rVV10 force constants by finite differences in our DFT code (2 atoms): 37 s on 8 vCPUs (Intel Xeon).", "single points of a molecule or a capped cluster in HSE06-D3(BJ), ωB97M-V, r²SCAN+rVV10, in a triple-zeta basis, in our DFT code, 5 runs (2 to 23 atoms): 6 to 58 s each on 8 vCPUs (AMD EPYC).", "CCSD(T) of a molecule or a capped cluster in a triple-zeta basis, with MP2 in a quadruple-zeta one, in our DFT code, 4 runs (21 to 23 atoms): 69 to 295 s each on 32 vCPUs (AMD EPYC, Intel Xeon).", "CCSD(T) of a molecule or a capped cluster in a triple-zeta basis, with MP2 in a quadruple-zeta one, in our DFT code (2 atoms): 6 s on 8 vCPUs (AMD EPYC)."]}